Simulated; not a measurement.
{"formula": "TlGaUBr6", "space_group": "P-31c", "property": "Bader charges", "method": {"name": "r²SCAN+U (U = 1 eV on uranium), with Bader's analysis of the density", "program": "our DFT code", "known_error": "In our tests on over 100 crystals, our DFT code's and VASP's mean charges of an element differed by 0.01 e in the median, and by about 0.3 e at most, in perchlorates, where our DFT code's match a calculation with all the electrons."}, "notes": ["A Bader charge is not an oxidation state: in a salt it's usually smaller, and in an alloy it also counts how the atoms share the space.", "Our own script averages the atoms' charges, and gives any maximum of the density on a bond between two like atoms of a non-metal or metalloid to those atoms.", "The values leave out spin–orbit coupling.", "The remaining notes are on the crystal's structure and ground state.", "The ground state's moments on uranium are the spins alone, without the orbital moments that spin–orbit coupling brings. The real moments on uranium, and their order, may be quite different, or they may vanish.", "In our tests on UO₂, CeO₂ and CeF₃, the gap in r²SCAN+U was about 1 to 3 eV too narrow (against the measured gaps in Chen and Kaltsoyannis, J. Phys. Chem. C 126, 11426, 2022; Lukens et al., Chemical Science, 2023; and Itoh et al., Journal of Luminescence, 2009).", "With spin–orbit coupling a gap in r²SCAN+U is usually too narrow, so it needn't be nearer the real one than the gap without.", "r²SCAN+U can choose the wrong magnetic order, or give one to a crystal that really has none."], "caution": "The crystal's structure or ground state is in some doubt; see the notes after the results.", "values": {"mean_charges_e": {"Tl": 0.75, "Ga": 0.7, "U": 2.25, "Br": -0.62}, "mean_basin_volumes_Å3": {"Tl": 34.9, "Ga": 24.4, "U": 20.4, "Br": 42.5}}, "structure": {"cell": {"a": 7.717, "c": 13.565}, "sites": [["Tl", "2b", 0, 0, 0], ["Ga", "2c", "1/3", "2/3", 0.25], ["U", "2d", "2/3", "1/3", 0.25], ["Br", "12i", 0.0291, 0.3795, 0.6311]], "relaxed_in": "r²SCAN+U (U = 1 eV on uranium)", "starting_structure": "a calculated one from the Alexandria database"}, "ground_state": {"method": "r²SCAN+U", "program": "our DFT code", "energy_above_hull_meV_per_atom": 107, "magnetic_order": "ferromagnetic", "kind_of_order_is_decided_in_this_method": false}, "notes_on_the_results": {"notes": ["The basins leave out 4% of the cell, where the density is under 0.001 electrons per bohr³.", "The remaining notes are on the crystal's structure and ground state.", "The magnetic order is undecided, since the lowest states are too close to rank with confidence. The spins lie 7.7 Å or more apart and hardly couple, so they would be paramagnetic at all but the lowest temperatures.", "The gap depends on the order: in r²SCAN+U and on the same k-points, another state, with opposed spins and no net moment, has a gap that is 0.14 eV wider."]}, "run_times": {"this_property": ["Our DFT code, r²SCAN+U single point with Bader charges (18 atoms, 75 k-points, spin-polarised): 28 s on 16 vCPUs (Intel Xeon)."]}}